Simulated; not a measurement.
{"material": "GaSe-type AlSe on PtSe₂, parallel", "series": ["One layer on PtSe₂, parallel, on a common lattice: the upper layer changes", "GaSe-type AlSe on one layer, parallel, on a common lattice: the lower layer changes"], "method": "Plane-wave PAW DFT in VASP, with static nuclei and a dipole correction, for a free-standing stack. It's relaxed in r²SCAN+rVV10 at 400 eV and 12×12 k-points, and again in each of rev-vdW-DF2, optB86b-vdW and LDA, on that method's own lattice. The layers are strained to one lattice, at which their tensions cancel, so there is no moiré. HSE06-D3(BJ) gives single points on the r²SCAN+rVV10 structures, at 350 eV and 9×9 k-points. Levels are generalised Kohn–Sham ones, on the mesh and the lines of symmetry, or for HSE06 on its mesh and at the main method's edges and valleys. Spin–orbit coupling is left out unless it's named, and starts with spin were tried in r²SCAN+rVV10. Each layer's type of structure is assumed, and it may never have been made in that form. The whole upper layer is shifted along the cell's long diagonal, and at each shift only its mean place in the plane is held. Each stacking keeps its symmetry, which in the hollows is threefold. Barriers and stresses are read from a Fourier series through those energies and slopes. Real bilayers switch by moving their walls, so the barrier gives no coercive field. The FFT grids are set by hand, so that compared runs share them, and VASP warns wherever one is under its accurate size.", "definitions": "In the eclipsed stacking the facing anions lie over each other, and the hollow ones are a third and two thirds of the cell's long diagonal from it. A stacking's letters are its planes' sites from the bottom, with capitals for the anions and a space between layers. Two layers are parallel if the sites run the same way from the first plane of each to its second. The binding energy is against the layers alone on the same lattice, per area of one interface, and a spacing is between the facing planes of atoms. The potential's step is the electrostatic potential in the vacuum above less that below, and so is positive where the dipole points up. An electron's vacuum level is that much higher below than above. The polarisation is the dipole per area, which is ε₀ times the step. The moved electrons are those that cross the middle of a gap as the layers are put together.", "known_errors": ["Against measurements, r²SCAN+rVV10's mean absolute error, as a share of their mean, is 16% for the steps of BN's and four dichalcogenides' parallel stacks of 2 to 6 layers (chiefly Wang et al., arXiv:2108.07659, and Cao et al., arXiv:2407.20303; 14 values, mostly too low; 18% in changes between like cases, with 13 of 16 the right way; mark met); 2.8% for a BN bilayer's steps up to 1.7 GPa (arXiv:2609.30491; 5 values, mostly too high; 13% in changes between like cases, with 10 of 10 the right way; mark met); 6% for the splittings at K between the layers of WSe₂ (2 values; 36% in changes between like cases, with 1 of 1 the right way; mark met); 7% for bilayers' shear modes (10 values, mostly too low; 29% in changes between like cases, with 4 of 4 the right way; mark met); 6% for their breathing modes (7 values, mostly too low; 48% in changes between like cases, with 5 of 5 the right way; mark met); 51% for a shear wall's width in WS₂ (Weston et al., arXiv:1911.12664, who don't define it; 1 value, too high; mark missed); 0.3% for hexagonal layers' lattice constants, against their bulk crystals' (11 values, mostly too high; 2.2% in changes between like cases, with 53 of 53 the right way; mark met); 1.6% for the distances between layers' middles, against their bulk crystals' (13 values, mostly too high; 3.4% in changes between like cases, with 67 of 67 the right way; mark met). The marks are our own, and were set beforehand.", "Barriers and binding energies weren't checked against measurements. In an early sample of these bilayers, the bridge's energy differs from the RPA's by 6% (40 cases, and 30% at worst) in r²SCAN+rVV10, and by 77% (40 cases, mostly above, and 124% at worst) in HSE06-D3(BJ). Neither the RPA nor HSE06-D3(BJ) has its own spacings, on which that energy depends steeply.", "The LDA has no long-range dispersion. Its binding energies in an early sample of bilayers differ from r²SCAN+rVV10's by 34% (144 cases, mostly below, and 50% at worst).", "In an early sample, Quantum ESPRESSO differs from VASP by 7% (47 cases, mostly below, and at worst −9.9 against +1.9 mV) in the step, and 11% (56 cases, mostly below, and 18% at worst) in the bridge's energy. Each such percentage is the sum of the differences' sizes over the sum of the values'. A later case can differ by more than the sample's worst.", "A Janus layer's own step differs between the codes through Quantum ESPRESSO's potentials, which were made for PBE. In one MoSSe layer its step is 11% under VASP's with PseudoDojo's and 5% over with SG15's, while harder potentials move VASP's by under 2%.", "Band edges and gaps weren't checked against measurements. These methods' gaps, HSE06's included, are usually under a free layer's quasiparticle gap."], "layers_from_the_bottom": [{"layer": "PtSe₂", "structure": "octahedral (T)", "r²SCAN+rVV10": {"own_lattice_constant_A": 3.687, "strain_percent": 0.73, "size_of_its_own_step_V": 0.0}}, {"layer": "GaSe-type AlSe", "structure": "of GaSe's type", "r²SCAN+rVV10": {"own_lattice_constant_A": 3.741, "strain_percent": -0.73, "size_of_its_own_step_V": 0.0}}], "symmetry": "The two hollow stackings aren't related by symmetry, so they can differ in energy, and their dipoles needn't be opposite.", "lattice_constant_A": {"r²SCAN+rVV10": 3.714, "rev-vdW-DF2": 3.734, "optB86b-vdW": 3.73, "LDA": 3.687}, "binding_energy_in_the_lower_hollow_meV_per_A2": {"r²SCAN+rVV10": 15.98, "LDA": 10.35}, "stackings": {"first hollow": {"sites": "AbC AbbA", "spacing_A": {"r²SCAN+rVV10": 3.206, "rev-vdW-DF2": 3.061, "optB86b-vdW": 3.076, "LDA": 2.909}, "potential's_step_mV": {"r²SCAN+rVV10": 238.0, "rev-vdW-DF2": 282.9, "optB86b-vdW": 271.0, "LDA": 333.2, "HSE06-D3(BJ)": 187.7}, "upward_force_left_on_the_upper_layer_eV_per_A_per_cell": {"HSE06-D3(BJ)": -0.111}, "electrons_moved_up_1e12_per_cm2": {"r²SCAN+rVV10": [-6.49]}, "shear_mode_of_rigid_layers_per_cm": {"r²SCAN+rVV10": 14.7, "optB86b-vdW": 16.3, "LDA": 18.4}, "breathing_mode_of_rigid_layers_per_cm": {"r²SCAN+rVV10": 25.3, "rev-vdW-DF2": 25.8, "optB86b-vdW": 25.7, "LDA": 25.7}, "gap_eV": {"r²SCAN+rVV10": 1.415, "rev-vdW-DF2": 1.156, "rev-vdW-DF2 with spin–orbit coupling": 1.06, "optB86b-vdW": 1.182, "LDA": 1.089, "HSE06": 1.838}, "valence_and_conduction_edges_against_the_vacuum_above_eV": {"r²SCAN+rVV10": [-5.572, -4.157], "rev-vdW-DF2": [-5.417, -4.261], "rev-vdW-DF2 with spin–orbit coupling": [-5.32, -4.26], "optB86b-vdW": [-5.392, -4.211], "LDA": [-5.29, -4.201], "HSE06": [-5.828, -3.989]}, "their_places": {"r²SCAN+rVV10": ["0.24 of the way from Γ to K, with 67% and 33% on the layers from the bottom", "0.48 of the way from Γ to M, with 97% and 3% on the layers from the bottom"], "rev-vdW-DF2 with spin–orbit coupling": ["0.25 of the way from Γ to K, with 78% and 22% on the layers from the bottom", "0.48 of the way from Γ to M, with 95% and 5% on the layers from the bottom"], "HSE06": ["0.24 of the way from Γ to K, with 67% and 33% on the layers from the bottom", "0.48 of the way from Γ to M, with 97% and 3% on the layers from the bottom"]}}, "second hollow": {"sites": "AbC BccB", "energy_over_the_first_hollow_meV_per_cell": {"r²SCAN+rVV10": -1.85, "LDA": 3.81, "HSE06-D3(BJ)": 9.91}, "spacing_A": {"r²SCAN+rVV10": 3.278, "rev-vdW-DF2": 3.181, "optB86b-vdW": 3.182, "LDA": 3.071}, "potential's_step_mV": {"r²SCAN+rVV10": 147.2, "rev-vdW-DF2": 170.5, "optB86b-vdW": 164.4, "LDA": 182.6, "HSE06-D3(BJ)": 105.0}, "upward_force_left_on_the_upper_layer_eV_per_A_per_cell": {"HSE06-D3(BJ)": -0.109}, "electrons_moved_up_1e12_per_cm2": {"r²SCAN+rVV10": [-4.12]}, "shear_mode_of_rigid_layers_per_cm": {"r²SCAN+rVV10": 13.7, "optB86b-vdW": 13.7, "LDA": 14.2}, "breathing_mode_of_rigid_layers_per_cm": {"r²SCAN+rVV10": 27.4, "rev-vdW-DF2": 28.2, "optB86b-vdW": 28.3, "LDA": 28.8}, "gap_eV": {"r²SCAN+rVV10": 1.422, "rev-vdW-DF2": 1.179, "rev-vdW-DF2 with spin–orbit coupling": 1.09, "optB86b-vdW": 1.203, "LDA": 1.172, "HSE06": 1.847}, "valence_and_conduction_edges_against_the_vacuum_above_eV": {"r²SCAN+rVV10": [-5.665, -4.243], "rev-vdW-DF2": [-5.553, -4.374], "rev-vdW-DF2 with spin–orbit coupling": [-5.463, -4.373], "optB86b-vdW": [-5.519, -4.317], "LDA": [-5.485, -4.312], "HSE06": [-5.918, -4.071]}, "their_places": {"r²SCAN+rVV10": ["0.24 of the way from Γ to K, with 64% and 36% on the layers from the bottom", "0.48 of the way from Γ to M, with 97% and 3% on the layers from the bottom"], "rev-vdW-DF2 with spin–orbit coupling": ["0.25 of the way from Γ to K, with 76% and 24% on the layers from the bottom", "0.48 of the way from Γ to M, with 96% and 4% on the layers from the bottom"], "HSE06": ["0.24 of the way from Γ to K, with 64% and 36% on the layers from the bottom", "0.44 of the way from Γ to M, with 97% and 3% on the layers from the bottom"]}}, "bridge": {"sites": "midway between the hollows", "energy_over_the_first_hollow_meV_per_cell": {"r²SCAN+rVV10": 13.22, "LDA": 18.65, "HSE06-D3(BJ)": 29.15}, "spacing_A": {"r²SCAN+rVV10": 3.353, "LDA": 3.144}, "potential's_step_mV": {"r²SCAN+rVV10": 173.1, "LDA": 223.0, "HSE06-D3(BJ)": 129.7}, "upward_force_left_on_the_upper_layer_eV_per_A_per_cell": {"HSE06-D3(BJ)": -0.104}}, "eclipsed": {"sites": "AbC CaaC", "energy_over_the_first_hollow_meV_per_cell": {"r²SCAN+rVV10": 68.09, "LDA": 65.86, "HSE06-D3(BJ)": 126.34}, "spacing_A": {"r²SCAN+rVV10": 3.902, "rev-vdW-DF2": 3.781, "optB86b-vdW": 3.778, "LDA": 3.735}, "potential's_step_mV": {"r²SCAN+rVV10": 89.1, "rev-vdW-DF2": 120.1, "optB86b-vdW": 114.8, "LDA": 112.4, "HSE06-D3(BJ)": 63.5}, "upward_force_left_on_the_upper_layer_eV_per_A_per_cell": {"HSE06-D3(BJ)": -0.092}}}, "sliding_between_the_hollows": {"change_in_the_step_from_the_first_to_the_second_mV": {"r²SCAN+rVV10": -90.7, "rev-vdW-DF2": -112.4, "optB86b-vdW": -106.6, "LDA": -150.5, "HSE06-D3(BJ)": -82.7}, "half_the_change_in_polarisation_pC_per_m": {"r²SCAN+rVV10": 0.402, "rev-vdW-DF2": 0.498, "optB86b-vdW": 0.472, "LDA": 0.666, "HSE06-D3(BJ)": 0.366}, "methods_agree_on_that_change's_sign": "yes", "methods_agree_on_the_lower_hollow": "no", "barrier_from_the_lower_hollow_meV_per_cell": {"r²SCAN+rVV10": 15.15, "LDA": 18.7}, "barrier_from_the_lower_hollow_meV_per_A2": {"r²SCAN+rVV10": 1.268, "LDA": 1.589}, "barrier_from_the_higher_hollow_meV_per_cell": {"r²SCAN+rVV10": 13.3, "LDA": 14.9}, "largest_shear_stress_out_of_the_lower_hollow_MPa": {"r²SCAN+rVV10": 278.0, "LDA": 409.0}}, "r²SCAN+rVV10_along_the_long_diagonal": {"shift_from_the_eclipsed_stacking_A": [0.0, 1.072, 2.144, 2.68, 3.216, 3.752, 4.289, 5.361], "energy_meV_per_cell": [68.09, 42.84, 0.0, 8.22, 13.22, 6.02, -1.85, 41.46], "spacing_A": [3.902, 3.622, 3.206, 3.303, 3.353, 3.328, 3.278, 3.619], "potential's_step_mV": [89.1, 136.0, 238.0, 207.5, 173.1, 153.5, 147.2, 123.5]}, "r²SCAN+rVV10_structure_in_the_second_hollow": {"cell_A": [[3.2164, -1.857, 0.0], [3.2164, 1.857, 0.0], [0.0, 0.0, 25.0]], "fractional_positions": {"Se": "0.0000 0.0000 0.2834; 0.6667 0.6667 0.3884; 0.3333 0.3333 0.5195; 0.3333 0.3333 0.7154", "Pt": "0.3333 0.3333 0.3360", "Al": "0.6667 0.6667 0.5659; 0.6667 0.6667 0.6690"}}, "run_times": ["r²SCAN+rVV10 relaxation in VASP, 15 runs (3 to 7 atoms): 47 to 650 s each on 8 vCPUs (AMD EPYC, Intel Xeon).", "r²SCAN+rVV10 relaxation in VASP, 5 runs (7 atoms): 246 to 511 s each on 16 vCPUs (AMD EPYC, Intel Xeon).", "r²SCAN+rVV10 single point and bands in VASP, 2 runs (7 atoms): 97 to 153 s each on 16 vCPUs (AMD EPYC).", "r²SCAN+rVV10 single points in VASP, 2 runs (7 atoms): 462 to 600 s each on 8 vCPUs (AMD EPYC).", "rev-vdW-DF2 relaxation in VASP, 18 runs (3 to 7 atoms): 28 to 401 s each on 8 vCPUs (AMD EPYC).", "rev-vdW-DF2 single point and bands in VASP, 2 runs (7 atoms): 92 to 181 s each on 8 vCPUs (AMD EPYC).", "rev-vdW-DF2 single point and bands with spin–orbit coupling in VASP, 2 runs (7 atoms): 257 to 399 s each on 16 vCPUs (AMD EPYC, Intel Xeon).", "rev-vdW-DF2 single points in VASP, 2 runs (7 atoms): 240 to 267 s each on 8 vCPUs (AMD EPYC, Intel Xeon).", "optB86b-vdW relaxation in VASP, 18 runs (3 to 7 atoms): 27 to 274 s each on 8 vCPUs (AMD EPYC, Intel Xeon).", "optB86b-vdW single point and bands in VASP, 2 runs (7 atoms): 153 to 276 s each on 8 vCPUs (AMD EPYC).", "optB86b-vdW single points in VASP, 2 runs (7 atoms): 192 to 229 s each on 8 vCPUs (AMD EPYC).", "LDA relaxation in VASP, 18 runs (3 to 7 atoms): 17 to 848 s each on 8 vCPUs (AMD EPYC, Intel Xeon).", "LDA single point and bands in VASP, 2 runs (7 atoms): 137 to 139 s each on 8 vCPUs (AMD EPYC).", "LDA single points in VASP, 2 runs (7 atoms): 146 to 159 s each on 8 vCPUs (AMD EPYC, Intel Xeon).", "HSE06-D3(BJ) single point in VASP, 4 runs (7 atoms): 763 to 4,369 s each on 32 vCPUs (AMD EPYC).", "r²SCAN+rVV10 single points with spin in VASP, 2 runs (7 atoms): 233 to 240 s each on 8 vCPUs (AMD EPYC).", "r²SCAN+rVV10 single points of the layers, together and alone, in VASP, 2 runs (7 atoms): 215 to 227 s each on 8 vCPUs (AMD EPYC).", "r²SCAN+rVV10 relaxation in VASP (7 atoms): 206 s on 32 vCPUs (AMD EPYC)."]}